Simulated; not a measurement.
{"reaction": "Mo(OMe)6 → MoH(OMe)5 + HCHO", "what": "β-Hydride elimination from OMe in hexamethoxomolybdenum, in the gas", "ligands": {"OMe": "methoxo"}, "about": "Each species is calculated as one uncharged molecule in vacuum, in its lowest form found, whatever its form in a real solid, liquid or vapour. Molecules are chosen to fill series, and some have never been made.", "series": ["β-Hydride elimination from X in MoX6, in the gas"], "method": {"program": "The DFT code, in Gaussian basis sets, with all electrons and scalar relativity (X2C).", "structures": "Shapes, conformers and spins were searched with the learned potential OrbMol-v2. The lowest few of each spin were then relaxed in PBE0-D3(BJ), which also gave the harmonic vibrations. That used x2c-TZVPPall on C and H, and the energies' basis on other atoms.", "energies": "Single points on those structures, each with a search for lower electronic states, in x2c-TZVPPall (quadruple zeta from K on) with added diffuse functions, and with no counterpoise correction. Open shells are unrestricted, and so is a singlet where that lowers it. Each species has the spin that is lowest in ωB97M-V, which is the main method. ωB97M(2) is a double hybrid.", "CCSD(T)": "On restricted Hartree–Fock orbitals, in x2c-TZVPPall, plus MP2's change on going to x2c-QZVPPall with added diffuse functions. Hf to Hg instead have cc-pwCVTZ-PP and cc-pwCVQZ-PP, with core potentials. The valence is correlated, with any shells just under it, and the rest is frozen. It isn't extrapolated to a complete basis.", "thermal_terms": "An ideal gas at 1 bar, of rigid rotors with PBE0-D3(BJ)'s unscaled harmonic vibrations. The entropy of modes under about 100 cm⁻¹ is damped by Grimme's formula. Only one conformer counts, so entropies and free energies of floppy molecules are rough. All the methods share these terms, and the spin–orbit shift.", "charges_and_bond_orders": "Intrinsic charges and spin populations come from the DFT code's own form of intrinsic atomic orbitals, and bond orders are Wiberg–Mayer indices in similar orbitals.", "spin_orbit_coupling": "Its shift is that of self-consistent two-component PBE0, in a triple-zeta basis with spin–orbit core potentials on heavy atoms. A light degenerate radical has its first-order lowering instead, and a free F, Cl or Br atom has its hydride's shift plus that lowering (an atom's from the DFT code's built-in PBE atom)."}, "check_against_measurements": "This kind of step is unchecked, as the check had no such case. On 16 measured enthalpies of reductive elimination (of H2, CH4, SiH4 or a halogen, mostly from groups 13 and 14), ωB97M-V is off by a mean of 11 kJ/mol (3.7%), and passes the marks that were set beforehand.", "check_of_the_search": "Of 139 random reactions that were searched again, with 2.5 times the effort and other random starts, 0 of 263 species and 2 of 32 saddles came out over 4 kJ/mol lower. The largest fall in a barrier was 41 kJ/mol (13%). The reaction enthalpies moved by a mean of 0.1 kJ/mol (0.04%). That leaves out 1 whose repeat hadn't ended.", "products_less_reactants": {"enthalpy_at_298_K_kJ_per_mol": {"ωB97M-V": 164.1, "PBE0-D3(BJ)": 175.7, "r²SCAN-D4": 190.4, "ωB97M(2)": 171.1, "CCSD(T)": 163.9}, "agreement": "The 5 values agree on its sign. They span 27 kJ/mol, or 16% of ωB97M-V's.", "its_parts_kJ_per_mol": {"ωB97M-V electronic energy": 180.6, "spin–orbit shift": 0.0, "PBE0-D3(BJ) zero-point energy": -18.4, "heating to 298 K": 1.9}, "PBE0-D3(BJ)_entropy_at_298_K_J_per_mol_K": 170, "ωB97M-V_Gibbs_energy_at_1_bar_kJ_per_mol": {"298 K": 113, "500 K": 78, "700 K": 44}, "D3(BJ)_dispersion's_part_of_PBE0's_value_kJ_per_mol": 13.9}, "barrier": {"path": "One step, in the reactant's spin, in which a hydrogen moves from the ligand's β carbon to the centre, through a four-membered ring. No other mechanism was searched, and one may be faster.", "search": "It's the lowest found in 48 tries with the learned potential OrbMol-v2, refined in PBE0-D3(BJ). It was followed downhill to both sides in PBE0-D3(BJ) too.", "check_against_measurements": "This reaction counts as unchecked, as the check had too few cases like it. A check on 9 measured activation energies (of β-hydride elimination from alkyls of B, Al and Ga, and of the decay of SiH4, Si2H6 and GeH4) missed its marks, as only 5 gave a saddle in PBE0. With ωB97M-V added for such saddles, 9 of the same cases give one, and ωB97M-V is off by a mean of 10 kJ/mol (6.3%), and most on Si2H6, whose saddle lies under its products. Its changes between like molecules are 83% off, and too few are clear for a verdict.", "from_the_separate_reactants_to_the_saddle_without_tunnelling": {"enthalpy_at_298_K_kJ_per_mol": {"ωB97M-V": 203.7, "PBE0-D3(BJ)": 206.1, "r²SCAN-D4": 208.2, "ωB97M(2)": 209.9, "CCSD(T)": 204.2}, "agreement": "The 5 values agree on its sign. They span 6 kJ/mol, or 3% of ωB97M-V's.", "its_parts_kJ_per_mol": {"ωB97M-V electronic energy": 217.5, "spin–orbit shift": -0.1, "PBE0-D3(BJ) zero-point energy": -11.9, "heating to 298 K": -1.8}, "PBE0-D3(BJ)_entropy_at_298_K_J_per_mol_K": -7, "ωB97M-V_Gibbs_energy_at_1_bar_kJ_per_mol": {"298 K": 206, "500 K": 206, "700 K": 207}, "D3(BJ)_dispersion's_part_of_PBE0's_value_kJ_per_mol": -2.9}, "saddle_in_PBE0-D3(BJ)": {"imaginary_wavenumber_cm⁻¹": 189, "breaking": [{"bond": "C–H", "length_Å": 1.702, "order": 0.21}, {"bond": "Mo–O", "length_Å": 2.849, "order": 0.15}], "forming": [{"bond": "Mo–H", "length_Å": 1.721, "order": 0.6}], "moving_hydrogen's_intrinsic_charge_e": -0.08, "centre's_intrinsic_charge_e": 1.75, "atoms_Å": "Mo 0.000 0.000 0.000; C -1.508 -0.300 -2.559; O -1.188 -0.710 -1.261; H -0.637 -0.382 -3.215; H -2.302 -0.952 -2.930; H -1.846 0.738 -2.560; C 1.763 -2.077 -1.077; O 1.522 -0.717 -0.835; H 0.960 -2.514 -1.681; H 2.711 -2.170 -1.610; H 1.822 -2.618 -0.129; C -1.420 -2.370 1.089; O -0.243 -1.644 0.933; H -1.847 -2.625 0.112; H -1.205 -3.288 1.641; H -2.171 -1.796 1.646; C -0.288 2.928 -0.563; O -0.486 1.605 -0.948; H -0.870 3.585 -1.215; H -0.621 3.077 0.472; H 0.771 3.209 -0.630; C 2.327 0.887 1.488; O 2.001 -0.164 2.021; H 1.227 1.185 0.224; H 3.101 0.919 0.702; H 2.048 1.865 1.925; C -0.783 0.550 2.857; O -0.799 0.834 1.487; H -0.480 -0.483 3.040; H -0.077 1.209 3.369; H -1.785 0.730 3.257"}}, "rates": {"method": "Transition-state theory for this one path, with no tunnelling or recrossing. It's capped where the step or its reverse would outrun the collisions of hard spheres 5 Å across. It's the forward rate alone, in the high-pressure limit, so a small molecule at a reactor's pressure can be far slower, and a surface far faster. The rates aren't checked against measurements, and an error of 10 kJ/mol changes one 8-fold at 300 °C. The methods share their entropies, whose error can be tenfold too, and isn't in the spread.", "200 °C": {"log10_of_the_rate_per_s": {"ωB97M-V": -9.8, "PBE0-D3(BJ)": -10.1, "r²SCAN-D4": -10.3, "ωB97M(2)": -10.5, "CCSD(T)": -9.8}, "spread_across_methods_in_powers_of_ten": 0.7, "in_ωB97M-V": {"set_by": "the saddle", "ΔH_kJ_per_mol": 203, "log10_of_the_prefactor_of_exp(−ΔH/RT)_per_s": 12.6}}, "300 °C": {"log10_of_the_rate_per_s": {"ωB97M-V": -5.8, "PBE0-D3(BJ)": -6.0, "r²SCAN-D4": -6.2, "ωB97M(2)": -6.3, "CCSD(T)": -5.8}, "spread_across_methods_in_powers_of_ten": 0.6, "in_ωB97M-V": {"set_by": "the saddle", "ΔH_kJ_per_mol": 202, "log10_of_the_prefactor_of_exp(−ΔH/RT)_per_s": 12.7}}, "400 °C": {"log10_of_the_rate_per_s": {"ωB97M-V": -2.9, "PBE0-D3(BJ)": -3.1, "r²SCAN-D4": -3.3, "ωB97M(2)": -3.4, "CCSD(T)": -3.0}, "spread_across_methods_in_powers_of_ten": 0.5, "in_ωB97M-V": {"set_by": "the saddle", "ΔH_kJ_per_mol": 202, "log10_of_the_prefactor_of_exp(−ΔH/RT)_per_s": 12.8}}}, "species": [{"species": "Mo(OMe)6", "name": "hexamethoxomolybdenum", "formula": "C6H18MoO6", "spin": "singlet", "starts_relaxed": {"by the learned potential": 48, "by DFT, until clearly higher": 2}, "in_PBE0-D3(BJ)": {"bonds_to_the_centre": [{"ligand": "OMe", "count": 4, "distances_Å": {"Mo–O": 1.9}, "bond_order": 0.83, "relaxed_force_constant_N_per_m": 288, "ligand's_intrinsic_charge_e": -0.32}, {"ligand": "OMe", "count": 2, "distances_Å": {"Mo–O": 1.88}, "bond_order": 0.9, "relaxed_force_constant_N_per_m": 307, "ligand's_intrinsic_charge_e": -0.28}], "angles_degrees": {"O–Mo–O": [83, 85, 87, 88, 89, 102, 103, 166]}, "centre's_charge_e": {"intrinsic": 1.89, "Bader": 2.9}, "dipole_moment_D": 0.18, "highest_filled_level_eV": -7.44, "orbital_gap_eV": 5.15, "zero_point_energy_kJ_per_mol": 663.2, "entropy_at_298_K_J_per_mol_K": 598, "strongest_harmonic_infrared_bands_[cm⁻¹,km/mol]": [[582, 933], [1120, 355], [1135, 401], [1145, 289], [1179, 274]], "atoms_Å": "Mo 0.000 0.000 0.000; C -1.163 0.119 -2.737; O -1.202 -0.353 -1.429; H -0.167 -0.006 -3.177; H -1.895 -0.419 -3.344; H -1.401 1.189 -2.749; C 1.409 -1.866 -1.842; O 1.342 -0.642 -1.183; H 1.609 -2.664 -1.117; H 0.464 -2.101 -2.344; H 2.214 -1.842 -2.580; C -0.304 -2.119 2.120; O 0.119 -1.659 0.876; H -0.213 -3.208 2.142; H 0.317 -1.697 2.918; H -1.342 -1.827 2.300; C 0.180 3.002 0.194; O -0.141 1.817 -0.461; H 0.125 3.826 -0.521; H -0.525 3.194 1.009; H 1.187 2.940 0.616; C 2.609 -0.001 1.393; O 1.404 0.640 1.117; H 3.165 -0.169 0.463; H 2.444 -0.976 1.866; H 3.208 0.627 2.058; C -2.725 0.834 0.790; O -1.524 0.212 1.123; H -2.568 1.881 0.509; H -3.187 0.322 -0.062; H -3.404 0.787 1.646"}}, {"species": "MoH(OMe)5", "name": "hydridopentamethoxomolybdenum", "formula": "C5H16MoO5", "spin": "singlet", "starts_relaxed": {"by the learned potential": 40, "by DFT, until clearly higher": 1}, "in_PBE0-D3(BJ)": {"bonds_to_the_centre": [{"ligand": "H", "count": 1, "distances_Å": {"Mo–H": 1.695}, "bond_order": 0.76, "relaxed_force_constant_N_per_m": 191, "ligand's_intrinsic_charge_e": -0.2}, {"ligand": "OMe", "count": 2, "distances_Å": {"Mo–O": 1.904}, "bond_order": 0.86, "relaxed_force_constant_N_per_m": 255, "ligand's_intrinsic_charge_e": -0.33}, {"ligand": "OMe", "count": 1, "distances_Å": {"Mo–O": 1.887}, "bond_order": 0.85, "relaxed_force_constant_N_per_m": 305, "ligand's_intrinsic_charge_e": -0.32}, {"ligand": "OMe", "count": 1, "distances_Å": {"Mo–O": 1.862}, "bond_order": 0.93, "relaxed_force_constant_N_per_m": 345, "ligand's_intrinsic_charge_e": -0.26}, {"ligand": "OMe", "count": 1, "distances_Å": {"Mo–O": 1.877}, "bond_order": 0.87, "relaxed_force_constant_N_per_m": 346, "ligand's_intrinsic_charge_e": -0.28}], "angles_degrees": {"H–Mo–O": [77, 78, 87, 89, 154], "O–Mo–O": [83, 85, 86, 87, 89, 96, 110, 113, 162, 165]}, "centre's_charge_e": {"intrinsic": 1.71, "Bader": 2.69}, "dipole_moment_D": 1.65, "highest_filled_level_eV": -7.33, "orbital_gap_eV": 5.19, "zero_point_energy_kJ_per_mol": 574.7, "entropy_at_298_K_J_per_mol_K": 550, "strongest_harmonic_infrared_bands_[cm⁻¹,km/mol]": [[566, 232], [583, 178], [624, 223], [1144, 598], [1180, 209]], "atoms_Å": "Mo 0.000 0.000 0.000; H -0.992 0.602 -1.236; C -0.002 2.889 -0.842; O 0.527 1.826 -0.117; H 0.207 2.766 -1.910; H -1.088 2.966 -0.716; H 0.457 3.822 -0.501; C -1.683 1.743 1.851; O -1.295 0.542 1.260; H -1.916 1.557 2.903; H -2.584 2.133 1.366; H -0.888 2.491 1.790; C -2.340 -1.932 0.180; O -1.023 -1.554 -0.068; H -2.350 -2.971 0.520; H -2.778 -1.289 0.949; H -2.935 -1.855 -0.734; C 0.407 -0.932 -2.819; O 0.902 -0.583 -1.570; H -0.069 -0.075 -3.308; H -0.340 -1.729 -2.723; H 1.226 -1.290 -3.451; C 2.932 0.169 0.524; O 1.649 -0.249 0.862; H 3.634 -0.161 1.293; H 3.218 -0.260 -0.443; H 2.959 1.261 0.445"}}, {"species": "HCHO", "name": "formaldehyde", "formula": "CH2O", "smiles": "C=O", "spin": "singlet"}], "run_times": ["search over shapes, conformers and spins, with the learned potential OrbMol-v2, 3 runs (4 to 31 atoms): 12 to 475 s each on 4 vCPUs (AMD EPYC, Intel Xeon).", "PBE0-D3(BJ) relaxations and vibrations, in the DFT code, 2 runs (27 to 31 atoms): 221 to 826 s each on 16 vCPUs (AMD EPYC).", "single points in four functionals, with PBE0's charges and bond orders, in the DFT code, 3 runs (27 to 31 atoms): 142 to 303 s each on 16 vCPUs (AMD EPYC).", "PBE0-D3(BJ) relaxations and vibrations, in the DFT code (4 atoms): 8 s on 4 vCPUs (AMD EPYC).", "single points in four functionals, with PBE0's charges and bond orders, in the DFT code (4 atoms): 11 s on 4 vCPUs (AMD EPYC).", "PBE0 single points without and with spin–orbit coupling, in the DFT code, 2 runs (31 atoms): 34 to 41 s each on 16 vCPUs (AMD EPYC).", "CCSD(T) in a triple-zeta basis, and MP2 in a quadruple-zeta one, in the DFT code, 3 runs (27 to 31 atoms): 50 to 72 s each on one H200.", "PBE0 single points without and with spin–orbit coupling, in the DFT code (27 atoms): 31 s on 8 vCPUs (AMD EPYC).", "PBE0 single points without and with spin–orbit coupling, in the DFT code (4 atoms): 3 s on 4 vCPUs (AMD EPYC).", "CCSD(T) in a triple-zeta basis, and MP2 in a quadruple-zeta one, in the DFT code (4 atoms): 4 s on 4 vCPUs (AMD EPYC).", "search for the saddle point, with the learned potential OrbMol-v2 (31 atoms): 1,377 s on 4 vCPUs (AMD EPYC).", "PBE0-D3(BJ) saddle search and vibrations, in the DFT code (31 atoms): 1,085 s on 16 vCPUs (AMD EPYC)."]}